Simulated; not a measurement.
{"formula": "C12H13CdI2N5", "space_group": "P-1", "property": "electric field gradients and quadrupole couplings", "method": {"name": "r²SCAN+rVV10", "program": "dft", "known_error": "In our tests on 74 crystals, 83 quadrupole couplings of various elements lay typically 10% from the measured ones, and within 25% four times in five, though small ones can be far off."}, "notes": ["The gradients are for atoms at rest. Vzz is the tensor's principal value of largest size. A coupling is the size of eQVzz/h, for the isotope's tabulated quadrupole moment Q (Stone, IAEA, INDC(NDS)-0833, 2021). A site's number counts its element's sites in the structure's order.", "Spin–orbit coupling is left out, which can move the gradients at and beside I. In our tests it moved some heavy elements' by next to nothing, and Bi's in Bi₂Se₃ by over half.", "Our tests had no ²H, and no ¹⁴N in a molecule. Where water or a CH₃, NH₃ or NH₄ group turns, a measured coupling is an average, and can be far smaller.", "The remaining notes are on the crystal's structure and ground state.", "In a crystal of molecules, the gap in r²SCAN+rVV10 was typically 35 to 45% narrower than by G₀W₀ in our tests.", "With spin–orbit coupling a gap in r²SCAN+rVV10 is usually too narrow, so it needn't be nearer the real one than the gap without."], "caution": "Some of these results are doubtful; see the notes after them.", "values": {"sites": {"Cd": {"Vzz_1e21_V_per_m2": 4.89, "asymmetry": 0.73}, "C1": {"Vzz_1e21_V_per_m2": -3.96, "asymmetry": 0.82}, "C2": {"Vzz_1e21_V_per_m2": -2.36, "asymmetry": 0.16}, "C3": {"Vzz_1e21_V_per_m2": -2.38, "asymmetry": 0.81}, "C4": {"Vzz_1e21_V_per_m2": -2.15, "asymmetry": 0.08}, "C5": {"Vzz_1e21_V_per_m2": 1.14, "asymmetry": 0.37}, "C6": {"Vzz_1e21_V_per_m2": 1.28, "asymmetry": 0.63}, "C7": {"Vzz_1e21_V_per_m2": -2.78, "asymmetry": 0.11}, "C8": {"Vzz_1e21_V_per_m2": 2.98, "asymmetry": 0.11}, "C9": {"Vzz_1e21_V_per_m2": -2.29, "asymmetry": 0.21}, "C10": {"Vzz_1e21_V_per_m2": 2.31, "asymmetry": 0.52}, "C11": {"Vzz_1e21_V_per_m2": 3.23, "asymmetry": 0.09}, "C12": {"Vzz_1e21_V_per_m2": 2.85, "asymmetry": 0.37}, "N1": {"Vzz_1e21_V_per_m2": -5.98, "asymmetry": 0.21, "isotope": "14N", "quadrupole_coupling_size_MHz": 2.95, "highest_NQR_line_MHz": 2.37}, "N2": {"Vzz_1e21_V_per_m2": -4.52, "asymmetry": 0.66, "isotope": "14N", "quadrupole_coupling_size_MHz": 2.24, "highest_NQR_line_MHz": 2.05}, "N3": {"Vzz_1e21_V_per_m2": -9.18, "asymmetry": 0.59, "isotope": "14N", "quadrupole_coupling_size_MHz": 4.54, "highest_NQR_line_MHz": 4.07}, "N4": {"Vzz_1e21_V_per_m2": -6.89, "asymmetry": 0.42, "isotope": "14N", "quadrupole_coupling_size_MHz": 3.4, "highest_NQR_line_MHz": 2.91}, "N5": {"Vzz_1e21_V_per_m2": -6.42, "asymmetry": 0.71, "isotope": "14N", "quadrupole_coupling_size_MHz": 3.18, "highest_NQR_line_MHz": 2.94}, "H1": {"Vzz_1e21_V_per_m2": 2.52, "asymmetry": 0.06, "isotope": "2H", "quadrupole_coupling_size_MHz": 0.174, "highest_NQR_line_MHz": 0.133}, "H2": {"Vzz_1e21_V_per_m2": 2.69, "asymmetry": 0.07, "isotope": "2H", "quadrupole_coupling_size_MHz": 0.186, "highest_NQR_line_MHz": 0.143}, "H3": {"Vzz_1e21_V_per_m2": 2.86, "asymmetry": 0.08, "isotope": "2H", "quadrupole_coupling_size_MHz": 0.198, "highest_NQR_line_MHz": 0.152}, "H4": {"Vzz_1e21_V_per_m2": 2.74, "asymmetry": 0.04, "isotope": "2H", "quadrupole_coupling_size_MHz": 0.189, "highest_NQR_line_MHz": 0.144}, "H5": {"Vzz_1e21_V_per_m2": 2.84, "asymmetry": 0.03, "isotope": "2H", "quadrupole_coupling_size_MHz": 0.196, "highest_NQR_line_MHz": 0.149}, "H6": {"Vzz_1e21_V_per_m2": 2.91, "asymmetry": 0.11, "isotope": "2H", "quadrupole_coupling_size_MHz": 0.201, "highest_NQR_line_MHz": 0.156}, "H7": {"Vzz_1e21_V_per_m2": 2.83, "asymmetry": 0.06, "isotope": "2H", "quadrupole_coupling_size_MHz": 0.195, "highest_NQR_line_MHz": 0.149}, "H8": {"Vzz_1e21_V_per_m2": 2.71, "asymmetry": 0.04, "isotope": "2H", "quadrupole_coupling_size_MHz": 0.187, "highest_NQR_line_MHz": 0.142}, "H9": {"Vzz_1e21_V_per_m2": 2.83, "asymmetry": 0.08, "isotope": "2H", "quadrupole_coupling_size_MHz": 0.195, "highest_NQR_line_MHz": 0.15}, "H10": {"Vzz_1e21_V_per_m2": 2.83, "asymmetry": 0.03, "isotope": "2H", "quadrupole_coupling_size_MHz": 0.195, "highest_NQR_line_MHz": 0.148}, "H11": {"Vzz_1e21_V_per_m2": 2.81, "asymmetry": 0.05, "isotope": "2H", "quadrupole_coupling_size_MHz": 0.194, "highest_NQR_line_MHz": 0.148}, "H12": {"Vzz_1e21_V_per_m2": 2.69, "asymmetry": 0.04, "isotope": "2H", "quadrupole_coupling_size_MHz": 0.186, "highest_NQR_line_MHz": 0.141}, "H13": {"Vzz_1e21_V_per_m2": 2.79, "asymmetry": 0.05, "isotope": "2H", "quadrupole_coupling_size_MHz": 0.193, "highest_NQR_line_MHz": 0.147}, "I1": {"Vzz_1e21_V_per_m2": 35.7, "asymmetry": 0.19, "Vzz_axis": "towards a neighbouring Cd", "isotope": "127I", "quadrupole_coupling_size_MHz": 594, "highest_NQR_line_MHz": 177}, "I2": {"Vzz_1e21_V_per_m2": 41.0, "asymmetry": 0.11, "Vzz_axis": "towards a neighbouring Cd", "isotope": "127I", "quadrupole_coupling_size_MHz": 682, "highest_NQR_line_MHz": 204}}}, "structure": {"cell": {"a": 7.717, "b": 9.921, "c": 11.088, "alpha": 78.42, "beta": 86.73, "gamma": 78.69}, "sites": [["Cd", "2i", 0.2293, 0.2224, 0.2629], ["C", "2i", 0.0088, 0.2201, 0.7648], ["C", "2i", 0.0785, 0.8252, 0.537], ["C", "2i", 0.1234, 0.8349, 0.4157], ["C", "2i", 0.1279, 0.2463, 0.5469], ["C", "2i", 0.247, 0.4655, 0.5502], ["C", "2i", 0.2858, 0.3057, 0.5631], ["C", "2i", 0.3015, 0.6731, 0.1705], ["C", "2i", 0.351, 0.3998, 0.8973], ["C", "2i", 0.3808, 0.5316, 0.1775], ["C", "2i", 0.3922, 0.7823, 0.1276], ["C", "2i", 0.4331, 0.2578, 0.9066], ["C", "2i", 0.4416, 0.5077, 0.8555], ["N", "2i", 0.008, 0.2101, 0.6366], ["N", "2i", 0.0774, 0.2241, 0.4412], ["N", "2i", 0.1048, 0.5366, 0.2362], ["N", "2i", 0.1309, 0.6684, 0.2086], ["N", "2i", 0.2525, 0.454, 0.2178], ["H", "2i", 0.0115, 0.8784, 0.1769], ["H", "2i", 0.1346, 0.2427, 0.786], ["H", "2i", 0.146, 0.8511, 0.6093], ["H", "2i", 0.1525, 0.4985, 0.6204], ["H", "2i", 0.1927, 0.5165, 0.4601], ["H", "2i", 0.2332, 0.8701, 0.3624], ["H", "2i", 0.2133, 0.4241, 0.9256], ["H", "2i", 0.3446, 0.2566, 0.6523], ["H", "2i", 0.3304, 0.8916, 0.1197], ["H", "2i", 0.3685, 0.5024, 0.5606], ["H", "2i", 0.3566, 0.1773, 0.943], ["H", "2i", 0.3846, 0.2739, 0.4943], ["H", "2i", 0.3797, 0.6167, 0.8498], ["I", "2i", -0.0001, 0.1831, 0.1001], ["I", "2i", 0.4439, 0.9388, 0.7174]], "relaxed_in": "r²SCAN+rVV10", "starting_structure": "a measured one from the Crystallography Open Database"}, "ground_state": {"method": "r²SCAN+rVV10", "program": "dft", "energy_above_hull_meV_per_atom": 212, "magnetic_order": "none"}, "notes_on_the_results": {"notes": ["By Löwdin's projections, I1's p orbital along the axis of Vzz holds 1.75 electrons, and the two across it 1.95 each on average; I2's p orbital along the axis of Vzz holds 1.73 electrons, and the two across it 1.96 each on average. These counts move charge from anions to cations, so they compare only between sites with like neighbours, and to about 0.03 electron. In our tests such counts followed large changes of a gradient, but not always those of about 10%.", "Where the asymmetry is near 1, Vzz's sign and axis say little.", "The remaining notes are on the crystal's structure and ground state.", "The ground state's band edges weren't searched for again with spin–orbit coupling, so its gap with that may be too wide."]}, "run_times": {"this_property": ["r²SCAN+rVV10 single point with electric field gradients (66 atoms, 60 k-points): 23 s on 16 vCPUs (AMD EPYC).", "r²SCAN+rVV10 single point (66 atoms, 60 k-points): 76 s on 16 vCPUs (Intel Xeon).", "Together these used 26 vCPU-minutes."]}}